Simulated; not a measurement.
{"formula": "CoPO4", "space_group": "P2_1", "property": "magnetic ground state among collinear orders", "method": {"name": "r²SCAN+U (U = 2.3 eV on Co)", "program": "dft", "known_error": "On oxides and halides with a U in our tests, it told rightly whether a magnet has a net moment or is an antiferromagnet in 158 of 184, missed measured ordered moments by 0.3 μB on average, and gave an order to 10 of 11 that really have none. Its competing phases and elements may have used any of our builds. Put on one zero, their energies agreed within 0.13 meV per atom in nine of ten, but about one magnetic run in fifty ended in another state."}, "notes": ["The moments are spins alone, and a site's is that within a sphere whose radius is about 0.4 of its atom's shortest bond.", "A label such as O1 counts that element's sites, in the structure's order.", "In our tests on oxides, the gap in r²SCAN with a U missed measured ones by 0.5 eV on average, and was about as often too wide as too narrow."], "caution": "Some of these results are doubtful; see the notes after them.", "values": {"magnetic_order": "antiferromagnetic", "kind_of_order_is_decided_in_this_method": true, "net_moment_μB_per_formula_unit": 0.0, "site_moments_μB": {"Co": [2.9, -2.9], "O1": [0.14, -0.14], "O2": [0.12, -0.12], "O3": [0.1, -0.1], "O4": [0.12, -0.12]}, "list_of_orders": [{"order": "the ground state's order (spins opposed in none of the Co–Co pairs at 4.70 Å, all at 4.87 Å and none at 5.10 Å)", "energy_meV_per_magnetic_atom": -21}, {"order": "spins opposed in all of the Co–Co pairs at 4.70 Å, none at 4.87 Å and all at 5.10 Å", "energy_meV_per_magnetic_atom": -19.6}, {"order": "spins opposed in half of the Co–Co pairs at 4.70 Å, all at 4.87 Å and none at 5.10 Å", "energy_meV_per_magnetic_atom": -15.3}, {"order": "spins opposed in half of the Co–Co pairs at 4.70 Å, none at 4.87 Å and all at 5.10 Å", "energy_meV_per_magnetic_atom": -14.6}, {"order": "parallel spins", "energy_meV_per_magnetic_atom": 0}]}, "structure": {"cell": {"a": 4.868, "b": 8.337, "c": 5.177, "beta": 119.09}, "sites": [["Co", "2a", 0.033, 0, 0.3079], ["P", "2a", 0.2954, 0.633, 0.3309], ["O", "2a", 0.0947, 0.5258, 0.4165], ["O", "2a", 0.1587, 0.8022, 0.2558], ["O", "2a", 0.2962, 0.5572, 1.061], ["O", "2a", 0.3657, 0.1431, 0.4138]], "relaxed_in": "r²SCAN+U (U = 2.3 eV on Co)", "starting_structure": "a calculated one from the Open Quantum Materials Database"}, "ground_state": {"method": "r²SCAN+U", "program": "dft", "energy_above_hull_meV_per_atom": 76}, "notes_on_the_results": {"notes": ["By their coarse meshes of k-points, the list's energies can be several meV off.", "The crystal's relaxation moved far from the starting structure.", "Another structure of this formula, one from the Materials Project in space group Cmcm, lies 61 meV per atom below the crystal.", "Another structure of this formula, one from the Materials Project in space group Pnma, lies 54 meV per atom below the crystal.", "Spins are parallel out to 4.70 Å, and opposed in all of the Co–Co pairs at 4.87 Å and in none at 5.10 Å. The spins form (1 0 −1) layers 1.9 to 2.4 Å apart, two up and two down.", "This is the lowest state found from 18 collinear starts. The list's distances and energies, per Co, are from rougher runs with fewer k-points, on the structure relaxed from parallel spins. With the full k-points, and relaxed only where that promised a gain, this state lies 21 meV per Co below parallel spins. Relaxing this order promised next to no gain, so its structure is the one to which the parallel start relaxed. The list leaves out further states, from −14.0 up.", "The electrons with a U may settle in several states, and this is the lowest that a search found in this cell."]}}